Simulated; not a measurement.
{"material": "amorphous Zr₂Al₂O₇", "defect": "F in place of O", "method": "These results are calculated by density functional theory, in the hybrid HSE06 unless a key names another functional. The film is modelled by 6 periodic cells, with no surface, which were chosen from 8 for a low energy and a wide gap. First the learned potential PET-MAD-S 1.6 quenched them from the melt at about 60 K/ps, with springs to keep hot anions from pairing. r²SCAN then aged each by keeping whichever of over 100 local disturbances lowered it, and r²SCAN+rVV10 relaxed it to zero stress. Plain r²SCAN then relaxed its atoms once more. Each site is a random O atom of a cell. The film only relaxes about the defect, and isn't melted or annealed with it, so an impurity that was there during growth may be bonded otherwise. Our plane-wave PAW DFT code relaxed each charge at fixed volume and spin, first in r²SCAN (500 eV) from distorted starts and from the neighbouring charges' structures, and then in HSE06 (450 eV) from the best of those, at Γ. Spin–orbit coupling and zero-point motion are left out. Charged cells have Kumagai and Oba's correction, and vertical levels that of Gake et al., both in our own code, with the film's dielectric constants from perturbation theory in r²SCAN, at Γ in one to three of its cells.", "known_error": "In our tests, mostly on vacancies, H and main-group guests in oxides and nitrides, a site's thermodynamic level in HSE06 moved by 0.05 eV in VASP at the same structures (root mean square), by 0.2 in a cell four times as large, and by 0.2 with 60% more starts, which moved a mean of six sites by 0.1. Most hardly moved, and a few by 1 eV or more. Those starts moved HSE06's vertical levels by 0.4 eV, and formation energies in both HSE06 and r²SCAN by 0.2, apart from two sites in Si₃N₄. Where we compared them, HSE06's gaps of such cells lay from about 1.5 eV under measured ones (SiO₂ and AlN) to about 1 over (Nb₂O₅), so whether a level near an edge is in a real film's gap isn't settled.", "check_against_measurements": "In HSE06, eleven vertical levels in amorphous oxides were 0.9 eV from measured absorption, photoemission and detrapping energies (root mean square), which misses our bar of 0.6, though an absorption also has the attraction that these leave out. The error in a change was 1.2 eV, against 2.1 for predicting none. HSE06's thermodynamic levels in two silicate glasses failed against redox potentials in melts: under 80% of pairs were in order, and changes were worse than predicting none. A melt compensates each charge and these cells don't, and the errors follow the defect's charge, by about 1 eV for each unit.", "definitions": "A level is the Fermi level at which two relaxed charges are equal in energy, whatever barrier lies between them. A vertical level keeps the atoms of its first charge, and has no attraction between electron and hole. Each method's edges are its own highest filled and lowest empty levels of the same cell with nothing added. They can be tail states, and they and the film's own traps can lie on the miscoordinated atoms that a fast quench leaves. U is the level at which a charge gains an electron less that at which it loses one. It is given only at sites where every carrier is on or beside the defect, so its mean needn't be the difference of the mean levels. A carrier counts as spread if under about half of it lies in a sphere of 15 atoms' volume. So small a cell can't hold a shallow, hydrogen-like state. A state with no unpaired electron is spin-restricted. Each method has its own state of each charge, which is the lowest that it found, except that one with a spread carrier has to be 0.7 eV lower to count, and one with a carrier trapped elsewhere 0.5 eV. Charges that weren't tried can be lower, as the film itself can trap further carriers. A bond is any contact within 0.45 Å of the covalent radii's sum that no third atom bridges at over 80°. Formation energies have the Fermi level at the method's own valence edge, and exchange atoms with F₂ molecules and O₂ molecules. They leave out what the glass itself gained, where undoing the defect shows a gain. An atom's spin or share is that in its Voronoi cell.", "charges_tried": ["+1", "0", "−1"], "site": "1 of 6", "place_angstrom": [7.13, 3.94, 6.31], "bonds_of_the_O_that_was_there_in_r2scan": "Al at 1.78, Al at 1.86, Zr at 2.07, Zr at 2.84 Å", "the_host_cells_atoms_by_number_of_bonds_in_r2scan": {"Al": {"4": 6, "5": 12, "6": 2}, "O": {"3": 49, "4": 20, "5": 1}, "Zr": {"5": 1, "6": 5, "7": 11, "8": 3}}, "structure_before_relaxing_made_from_the_r2scan_host": {"lattice_angstrom": [[10.687, 0.014, -0.02], [0.013, 10.925, -0.003], [-0.019, -0.003, 10.468]], "positions_angstrom": {"Al1": [6.76, 8.61, 7.38], "Al2": [6.93, 5.65, 7.02], "Al3": [1.57, 10.05, 5.78], "Al4": [-0.47, 3.11, 3.59], "Al5": [4.49, 10.68, 9.73], "Al6": [6.2, 10.56, 2.06], "Al7": [4.22, 9.47, 6.69], "Al8": [9.28, 9.75, 7.52], "Al9": [1.66, 5.19, 5.63], "Al10": [7.29, 9.53, 4.71], "Al11": [7.59, 9.87, 10.31], "Al12": [4.49, 6.7, 8.56], "Al13": [7.41, 6.09, 4.16], "Al14": [9.52, 4.32, 1.08], "Al15": [3.92, 2.64, 0.07], "Al16": [1.07, 5.98, 2.55], "Al17": [9.47, 0.79, 5.26], "Al18": [6.32, 3.26, 4.87], "Al19": [4.49, 6.58, 5.16], "Al20": [0.92, 8.93, 2.6], "O21": [3.4, 10.61, 5.44], "O22": [5.0, 8.1, 7.64], "O23": [8.96, 2.8, 2.08], "O24": [4.42, 8.3, 1.84], "O25": [9.03, 2.48, 4.87], "O26": [7.28, 6.44, 2.33], "O27": [1.85, 5.67, 0.85], "O28": [8.64, 0.37, 6.73], "O29": [8.76, 5.89, 5.44], "O30": [1.59, 9.46, 4.12], "O31": [7.3, 7.07, 8.02], "O32": [1.84, 4.18, 7.26], "O33": [-0.1, 4.56, 2.58], "O34": [3.35, 9.39, 9.82], "O35": [4.6, 3.74, 5.22], "O36": [5.9, 10.43, 0.28], "O37": [7.5, 9.87, 8.48], "O38": [0.56, 0.66, 5.73], "O39": [7.86, 1.96, 8.69], "O40": [0.34, 3.85, 5.24], "O41": [8.67, 10.65, 4.12], "O42": [4.57, 6.05, 3.49], "O43": [3.37, 0.95, -0.08], "O44": [6.15, 1.55, 5.48], "O45": [7.76, 4.23, 10.83], "O46": [3.23, 2.04, 6.56], "O47": [9.56, 6.17, 0.76], "O48": [4.72, 6.81, 10.28], "O49": [3.39, 5.73, 6.22], "O50": [5.83, 9.82, 3.61], "O51": [10.38, 10.58, 8.75], "O52": [10.85, 1.46, 3.15], "O53": [6.22, 6.38, 5.51], "O54": [2.86, 2.98, 1.46], "O55": [1.32, 1.43, 8.67], "O56": [3.83, 11.28, 2.9], "O57": [-0.14, 3.57, 10.28], "O58": [8.04, 7.96, 3.96], "O59": [2.02, 7.59, 2.29], "O60": [8.65, 0.41, 0.11], "O61": [5.28, 2.63, 3.27], "O62": [5.44, 5.22, 8.05], "O63": [10.5, 7.3, 3.24], "O64": [6.11, 9.84, 6.15], "O65": [4.06, 8.25, 5.14], "O66": [10.73, 9.19, 6.3], "O67": [0.7, 6.62, 6.08], "O68": [2.1, 5.26, 3.86], "O69": [5.67, 2.58, 10.62], "O70": [5.45, 2.52, 7.94], "O71": [8.13, 8.13, -0.07], "O72": [1.08, 8.46, 9.91], "O73": [8.28, 4.87, 8.16], "O74": [0.46, 0.96, 0.63], "O75": [10.11, 9.51, 1.95], "O76": [4.85, 10.79, 8.02], "O77": [7.09, 1.13, 2.26], "O78": [2.7, 6.63, 8.82], "O79": [5.02, 4.55, 1.55], "O80": [10.09, 2.78, 7.62], "O81": [0.17, 5.92, 8.7], "O82": [8.25, 8.75, 6.21], "O83": [7.69, 9.65, 1.75], "O84": [3.33, 3.76, 9.31], "O85": [1.99, 10.05, 1.59], "O86": [2.6, 2.41, 3.89], "O87": [2.4, 9.23, 7.21], "O88": [7.17, 4.32, 3.7], "O89": [9.74, 8.08, 8.17], "Zr90": [3.94, 3.85, 7.23], "Zr91": [2.01, 1.23, 2.18], "Zr92": [6.78, 3.53, 9.09], "Zr93": [1.47, 4.69, 9.6], "Zr94": [6.59, 0.8, 7.35], "Zr95": [9.14, 0.49, 2.08], "Zr96": [9.2, 3.98, 6.33], "Zr97": [3.71, 4.08, 3.12], "Zr98": [3.67, 9.29, 3.45], "Zr99": [9.92, 1.6, 9.38], "Zr100": [9.8, 7.68, 5.22], "Zr101": [2.82, 7.72, 0.36], "Zr102": [8.96, 6.59, 9.25], "Zr103": [1.26, 2.2, 6.86], "Zr104": [5.43, 6.49, 1.69], "Zr105": [4.16, 1.43, 4.74], "Zr106": [1.51, 10.52, 9.91], "Zr107": [8.81, 7.86, 1.89], "Zr108": [6.8, 3.1, 1.9], "Zr109": [1.06, 7.73, 7.9], "F110": [7.13, 3.94, 6.31]}}, "gap_in_hse06_ev": 5.54, "gap_in_r2scan_ev": 4.32, "levels": [{"charges": "+1/0", "above_valence_edge_in_hse06_ev": 4.62, "below_conduction_edge_in_hse06_ev": 0.92, "above_valence_edge_in_r2scan_ev": 3.81, "notes_on_hse06": ["Here the spin changes on the atoms beside the F, and hardly on the F itself."]}, {"charges": "0/−1", "above_valence_edge_in_hse06_ev": 5.41, "below_conduction_edge_in_hse06_ev": 0.14, "above_valence_edge_in_r2scan_ev": 4.44, "notes_on_hse06": ["Here the spin changes on the atoms beside the F, and hardly on the F itself."]}], "vertical_levels": [{"from_charge": "0", "to_charge": "+1", "above_valence_edge_in_hse06_ev": 3.54, "below_conduction_edge_in_hse06_ev": 2.0}, {"from_charge": "−1", "to_charge": "0", "above_valence_edge_in_hse06_ev": 4.15, "below_conduction_edge_in_hse06_ev": 1.39}], "u_by_charge_in_hse06_ev": {"0": 0.78}, "states_in_hse06": [{"charge": "+1", "unpaired_electrons": 0, "lowest_of_the_charges_tried_at_fermi_levels": "below 4.62 eV", "formation_energy_in_hse06_ev": -3.17, "formation_energy_in_r2scan_ev": -2.32, "correction_included_in_hse06_ev": 0.12, "bonds_of_the_added_F": "Al at 1.82, Al at 2.07, Zr at 2.21 Å", "unpaired_electrons_tried_in_either_method": [0], "starts": {"HSE06": 1, "r²SCAN": 8}, "largest_force_ev_per_angstrom": 0.04, "relaxed_positions_of_atoms_that_moved_over_0.15_angstrom": {"Al2": [7.01, 5.78, 7.03], "Al20": [0.99, 9.09, 2.54], "O24": [4.16, 8.16, 1.95], "O29": [8.59, 5.87, 5.61], "O59": [1.58, 7.57, 2.03], "O63": [10.28, 7.04, 3.38], "O71": [8.28, 8.15, -0.04], "O75": [10.08, 9.51, 2.12]}}, {"charge": "0", "unpaired_electrons": 1, "carriers": "on or beside the defect", "lowest_of_the_charges_tried_at_fermi_levels": "above 4.62 eV and below 5.41 eV", "formation_energy_in_hse06_ev": 1.45, "formation_energy_in_r2scan_ev": 1.49, "bonds_of_the_added_F": "Al at 1.81, Al at 1.95, Zr at 2.27 Å", "atoms_with_most_spin": [{"atom": "Zr96", "spin": 0.66, "from_the_added_atom_angstrom": 2.3, "bonds": "O at 1.97, O at 2.13, O at 2.19, O at 2.22, O at 2.25, F at 2.27 Å"}], "unpaired_electrons_tried_in_either_method": [1], "starts": {"HSE06": 2, "r²SCAN": 9}, "largest_force_ev_per_angstrom": 0.043, "relaxed_positions_of_atoms_that_moved_over_0.15_angstrom": {"Al2": [6.99, 5.79, 7.0], "Al16": [0.92, 5.94, 2.52], "Al18": [6.21, 3.27, 4.75], "Al20": [0.98, 9.1, 2.53], "O24": [4.13, 8.15, 1.96], "O29": [8.53, 5.9, 5.62], "O33": [-0.06, 4.42, 2.52], "O59": [1.54, 7.56, 2.02], "O63": [10.26, 7.0, 3.4], "O71": [8.29, 8.14, -0.04], "O75": [10.07, 9.5, 2.13], "F110": [6.97, 4.02, 6.21]}}, {"charge": "−1", "unpaired_electrons": 0, "carriers": "on or beside the defect", "lowest_of_the_charges_tried_at_fermi_levels": "above 5.41 eV", "formation_energy_in_hse06_ev": 6.86, "formation_energy_in_r2scan_ev": 5.93, "correction_included_in_hse06_ev": 0.09, "bonds_of_the_added_F": "Al at 1.81, Al at 1.90, Zr at 2.27 Å", "other_minima": [{"uncorrected_energy_over_this_in_hse06_ev": -0.43, "unpaired_electrons": 2, "carriers": "some trapped elsewhere in the film"}, {"uncorrected_energy_over_this_in_hse06_ev": 0.11, "unpaired_electrons": 0}], "unpaired_electrons_tried_in_either_method": [0, 2], "starts": {"HSE06": 3, "r²SCAN": 15}, "largest_force_ev_per_angstrom": 0.028, "relaxed_positions_of_atoms_that_moved_over_0.15_angstrom": {"Al2": [6.96, 5.85, 6.97], "Al4": [-0.18, 3.03, 3.74], "Al16": [0.86, 5.92, 2.5], "Al18": [6.15, 3.29, 4.68], "Al20": [0.99, 9.11, 2.54], "O23": [8.85, 2.65, 1.77], "O24": [4.1, 8.15, 1.97], "O25": [9.11, 2.44, 4.75], "O27": [1.97, 5.55, 0.86], "O29": [8.52, 5.87, 5.61], "O33": [-0.11, 4.34, 2.55], "O35": [4.48, 3.77, 5.14], "O39": [7.86, 1.79, 9.0], "O40": [0.43, 3.74, 5.32], "O59": [1.48, 7.56, 2.01], "O60": [8.81, 0.21, 0.21], "O63": [10.23, 6.94, 3.43], "O71": [8.28, 8.09, -0.01], "O74": [0.6, 0.95, 0.54], "O75": [10.06, 9.5, 2.22], "Zr92": [6.9, 3.5, 9.0], "Zr94": [6.72, 0.94, 7.31], "Zr96": [9.06, 3.81, 6.38], "Zr97": [3.6, 4.13, 3.03], "Zr98": [3.76, 9.37, 3.55], "Zr100": [9.71, 7.56, 5.32], "Zr106": [1.61, 10.55, 9.79], "F110": [6.83, 4.15, 6.12]}}]}